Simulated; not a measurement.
{"formula": "Cu3P8S6Cl3", "space_group": "Pnma", "property": "electric field gradients and quadrupole couplings", "method": {"name": "r²SCAN", "program": "dft", "known_error": "In our tests on 74 crystals, 83 quadrupole couplings of various elements lay typically 10% from the measured ones, and within 25% four times in five, though small ones can be far off."}, "notes": ["The gradients are for atoms at rest. Vzz is the tensor's principal value of largest size. A coupling is the size of eQVzz/h, for the isotope's tabulated quadrupole moment Q (Stone, IAEA, INDC(NDS)-0833, 2021). A site's number counts its element's sites in the structure's order.", "The remaining notes are on the crystal's structure and ground state.", "r²SCAN puts Cu's and Ag's filled d levels too high, so such a compound's gap is typically 0.6 to 1.1 eV too narrow, and can close."], "caution": "Some of these results are doubtful; see the notes after them.", "structure": {"cell": {"a": 6.28, "b": 26.41, "c": 11.399}, "sites": [["Cu", "4c", 0.1943, 0.25, 0.1427], ["Cu", "8d", 0.2309, 0.0021, 0.3559], ["P", "8d", 0.0933, 0.1794, 0.0538], ["P", "8d", 0.1439, 0.0695, 0.9313], ["P", "8d", 0.1372, 0.5701, 0.9499], ["P", "8d", 0.1611, 0.6058, 0.131], ["S", "8d", 0.0796, 0.6304, 0.8363], ["S", "8d", 0.1084, 0.6825, 0.0947], ["S", "8d", 0.1685, 0.6299, 0.4899], ["Cl", "4c", 0.0592, 0.25, 0.3319], ["Cl", "8d", 0.1308, 0.5092, 0.6669]], "relaxed_in": "r²SCAN", "starting_structure": "a calculated one from the Materials Project"}, "values": {"sites": {"Cu1": {"Vzz_1e21_V_per_m2": -0.87, "asymmetry": 0.41, "Vzz_axis": "at 87° to its shortest bond (to P)", "isotope": "63Cu", "quadrupole_coupling_size_MHz": 4.64, "highest_NQR_line_MHz": 2.38}, "Cu2": {"Vzz_1e21_V_per_m2": -1.27, "asymmetry": 0.66, "Vzz_axis": "at 78° to its shortest bond (to P)", "isotope": "63Cu", "quadrupole_coupling_size_MHz": 6.75, "highest_NQR_line_MHz": 3.61}, "P1": {"Vzz_1e21_V_per_m2": -10.4, "asymmetry": 0.05}, "P2": {"Vzz_1e21_V_per_m2": 7.71, "asymmetry": 0.8}, "P3": {"Vzz_1e21_V_per_m2": 7.68, "asymmetry": 0.73}, "P4": {"Vzz_1e21_V_per_m2": 7.48, "asymmetry": 0.84}, "S1": {"Vzz_1e21_V_per_m2": -19.7, "asymmetry": 0.78, "isotope": "33S", "quadrupole_coupling_size_MHz": 33.1, "highest_NQR_line_MHz": 18.1}, "S2": {"Vzz_1e21_V_per_m2": -19.3, "asymmetry": 0.84, "isotope": "33S", "quadrupole_coupling_size_MHz": 32.4, "highest_NQR_line_MHz": 18.0}, "S3": {"Vzz_1e21_V_per_m2": -20.1, "asymmetry": 0.78, "isotope": "33S", "quadrupole_coupling_size_MHz": 33.8, "highest_NQR_line_MHz": 18.5}, "Cl1": {"Vzz_1e21_V_per_m2": 10.5, "asymmetry": 0.79, "isotope": "35Cl", "quadrupole_coupling_size_MHz": 20.8, "highest_NQR_line_MHz": 11.4}, "Cl2": {"Vzz_1e21_V_per_m2": 9.33, "asymmetry": 0.87, "isotope": "35Cl", "quadrupole_coupling_size_MHz": 18.4, "highest_NQR_line_MHz": 10.3}}}, "ground_state": {"method": "r²SCAN", "program": "dft", "energy_above_hull_meV_per_atom": 0, "magnetic_order": "none"}, "notes_on_the_results": {"notes": ["By Löwdin's projections, Cu1's d orbitals hold 9.74 electrons, and dxy + dx²−y² − (dxz + dyz)/2 − dz² is −0.05, with z along the axis of Vzz; Cu2's d orbitals hold 9.75 electrons, and dxy + dx²−y² − (dxz + dyz)/2 − dz² is −0.04, with z along the axis of Vzz. These counts move charge from anions to cations, so they compare only between sites with like neighbours, and to about 0.03 electron. A positive imbalance makes Vzz more positive, but uneven p orbitals, which aren't counted, often outweigh it.", "Where the asymmetry is near 1, Vzz's sign and axis say little."]}, "run_times": {"this_property": ["r²SCAN single point with electric field gradients (80 atoms, 24 k-points): 49 s on 16 vCPUs (AMD EPYC).", "r²SCAN single point (80 atoms, 24 k-points): 2.0 min on 16 vCPUs (Intel Xeon).", "Together these used 46 vCPU-minutes."]}}